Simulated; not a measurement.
{"formula": "Mo3Te2S4", "space_group": "P3m1", "property": "orbital make-up of the electronic states", "method": {"name": "r²SCAN+rVV10, with Löwdin's projections of the states", "program": "our DFT code", "known_error": "In our tests on 61 crystals, our DFT code and VASP agreed within 0.05 eV on a centre and 1 point on a share nine times in ten, but another choice of orbitals often changes a share by 10 to 60% of itself, and typically moves a centre by 0.1 eV, or by 0.3 for an early metal's d and 0.7 for a metal's p."}, "notes": ["Our DFT code projects the states on free atoms' orbitals, made orthogonal by Löwdin's method, and our own script averages over energy, so counts and shares are approximate.", "A shell's centre is the mean energy of the middle 80% of its filled states, over all its element's atoms, and its marks are the means around their 10% and 90% points. Its count includes its share of the bonds, so a formally empty shell has one too.", "Energies are from the Fermi level, and states are counted down to −17 eV. A shell may have gaps between its marks, so its centre is a mean and needn't be a level. Weight in a distant band can pull a mark far out, and the centre too.", "Densities of states are of both spins, and are converged to about 5%, except beside narrow peaks and in dips. Those at the Fermi level are averaged over about 0.1 eV, so beside a steep edge they take in its tail.", "The rest of the states lies in shells that aren't named, such as most elements' outer s, or in no orbital, as between the atoms. Most metals' empty p shells aren't projected on, so their neighbours' counts and shares take in part of that weight.", "These states are calculated without spin–orbit coupling, which would split Te 5p."], "caution": "The crystal's structure or ground state is in some doubt; see the notes after the results.", "structure": {"cell": {"a": 3.283, "c": 20.191}, "sites": [["Mo", "1a", 0, 0, 0], ["Mo", "1a", 0, 0, 0.3635], ["Mo", "1b", "1/3", "2/3", 0.667], ["Te", "1b", "1/3", "2/3", 0.0941], ["Te", "1b", "1/3", "2/3", 0.9058], ["S", "1a", 0, 0, 0.5917], ["S", "1a", 0, 0, 0.7424], ["S", "1b", "1/3", "2/3", 0.2881], ["S", "1b", "1/3", "2/3", 0.4388]], "relaxed_in": "r²SCAN+rVV10", "starting_structure": "a calculated one from the Alexandria database"}, "values": {"filled_shells": {"Mo 4d": {"electrons_per_atom": 5.2, "centre_eV": -3.66, "lower_mark_eV": null, "upper_mark_eV": -1.2}, "Te 5s": {"electrons_per_atom": 1.8, "centre_eV": -11.64, "lower_mark_eV": -13.4, "upper_mark_eV": -6.1}, "Te 5p": {"electrons_per_atom": 4.0, "centre_eV": -3.61, "lower_mark_eV": -6.5, "upper_mark_eV": -0.9}, "S 3p": {"electrons_per_atom": 4.3, "centre_eV": -4.5, "lower_mark_eV": -6.6, "upper_mark_eV": -2.4}}, "states_at_the_fermi_level_per_eV_per_atom": 0.087, "mean_states_per_eV_per_atom_in_ranges_from_the_fermi_level": {"−1.5 to 0 eV": 0.26, "−0.3 to 0 eV": 0.11, "0 to 0.3 eV": 0.084, "0 to 1.5 eV": 0.71}, "shares_at_the_fermi_level_percent": {"Te 5p": 46, "Mo 4d": 45, "S 3p": 5, "the rest": 5}, "states_at_the_fermi_level_per_eV_per_atom_of_its_element": {"Mo 4d": 0.12, "Te 5s": 0.0, "Te 5p": 0.18, "S 3p": 0.01}}, "ground_state": {"method": "r²SCAN+rVV10", "program": "our DFT code", "energy_above_hull_meV_per_atom": 84, "magnetic_order": "none"}, "notes_on_the_results": {"notes": ["Part of Mo 4d lies far down, among the s bands, which pull its lower mark down to −8.4 eV, so that isn't given as a value.", "Within 1.5 eV of the Fermi level the density of states, per eV and atom and averaged over about 0.1 eV, is highest (1.36) at +1.25 eV. Within 1.5 eV of the Fermi level it is lowest (0.070) at +0.05 eV.", "The remaining notes are on the crystal's structure and ground state.", "The ground state's bands, in r²SCAN+rVV10, touch or overlap only slightly, and that functional can close a real gap."]}, "run_times": {"this_property": ["Our DFT code, r²SCAN+rVV10 single point with density of states (9 atoms, 432 k-points, 2,116-point k-mesh for the density of states): 33 s on 16 vCPUs (AMD EPYC)."]}}